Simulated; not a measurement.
{"formula": "CaPd2Bi3", "space_group": "Pmc2_1", "property": "relaxed structure and formation energy", "method": {"name": "r²SCAN+rVV10", "program": "dft"}, "notes": ["A learned potential took the relaxation's first steps, and DFT finished it. No distortion of lower symmetry was looked for, except any that an order of spins or orbitals brings, so the crystal may be unstable against one.", "The values with spin–orbit coupling rest on a further run, with no atom moved. All the others leave it out. In our tests on four compounds of Pb, formation energies lay 0.12 eV per atom below measured enthalpies on average without the coupling, and 0.03 below with it.", "The hull is built from a list of measured and predicted phases of these elements, in the same method. Most of those were relaxed by a learned potential and then loosely by DFT, which in a few left the potential's cell as it was.", "In our tests the cohesive energies of 22 transition metals missed by 0.4 eV per atom on average, and a compound carries its elements' errors in proportion.", "Without spin–orbit coupling, which lowers free atoms of Tl, Pb, Bi and Po, the cohesive energy is too high.", "The states at the Fermi level are averaged over about 0.1 eV.", "A label such as Pd1 counts that element's sites, in the structure's order.", "The formation energy is relative to fcc Ca, fcc Pd (ferromagnetic in r²SCAN+rVV10, unlike the real metal; the moments lower that metal by about 10 meV per Pd atom) and rhombohedral Bi.", "Our list of phases has no other structure of this formula, so none was compared."], "structure": {"cell": {"a": 4.514, "b": 8.647, "c": 7.414}, "sites": [["Ca", "2a", 0, 0.0644, 0], ["Pd", "2a", 0, 0.3433, 0.2373], ["Pd", "2b", 0.5, 0.1495, 0.713], ["Bi", "2a", 0, 0.3366, 0.6343], ["Bi", "2b", 0.5, 0.1589, 0.3245], ["Bi", "2b", 0.5, 0.3838, 0.9763]], "relaxed_in": "r²SCAN+rVV10", "before_relaxation": {"source": "a calculated one from the Alexandria database", "space_group": "Pmc2_1", "cell": {"a": 4.525, "b": 8.801, "c": 7.537}, "sites": [["Ca", "2a", 0, 0.0668, 0], ["Pd", "2a", 0, 0.3494, 0.2332], ["Pd", "2b", 0.5, 0.1438, 0.7148], ["Bi", "2a", 0, 0.3325, 0.6299], ["Bi", "2b", 0.5, 0.1654, 0.3247], ["Bi", "2b", 0.5, 0.3868, 0.9699]]}}, "values": {"formation_energy_eV_per_atom": -0.47, "energy_above_hull_meV_per_atom": 60, "cohesive_energy_eV_per_atom": 3.59, "band_gap_eV": 0.0, "states_at_fermi_level_per_eV_per_atom": 0.37, "unenhanced_sommerfeld_coefficient_mJ_per_K2_per_mol_of_atoms": 0.87, "density_g_per_cm3": 10.1, "volume_Å3_per_atom": 24.12, "magnetic_order": "none", "formation_energy_with_spin_orbit_eV_per_atom": -0.439, "band_gap_with_spin_orbit_eV": 0.0, "states_at_fermi_level_with_spin_orbit_per_eV_per_atom": 0.37, "dimensions_of_bonding": 3, "is_polar": true, "nearest_neighbours_Å": {"Pd–Bi": 2.79, "Ca–Pd": 2.98}, "neighbours": {"Ca": "5 Pd (1 at 2.98, 2 at 3.19 and 2 at 3.32 Å) and 8 Bi at 3.24 to 3.61 Å", "Pd1": "6 Bi at 2.84 to 2.99 Å and 1 Ca at 2.98 Å", "Pd2": "5 Bi at 2.79 to 2.88 Å and 4 Ca (2 at 3.19 and 2 at 3.32 Å)", "Bi1": "4 Pd (2 at 2.84, 1 at 2.87 and 1 at 2.94 Å), 6 Bi (2 at 3.42, 2 at 3.51 and 2 at 3.57 Å) and 2 Ca at 3.59 and 3.61 Å", "Bi2": "4 Pd (1 at 2.79, 2 at 2.84 and 1 at 2.88 Å), 1 Bi at 3.23 Å and 4 Ca (2 at 3.24 and 2 at 3.40 Å)", "Bi3": "3 Pd (1 at 2.81 and 2 at 2.99 Å), 5 Bi (1 at 3.23, 2 at 3.42 and 2 at 3.51 Å) and 2 Ca at 3.57 Å"}, "shortest_distances_of_other_pairs_Å": {"Ca–Ca": 3.87}, "lowest_mixture_of_other_formulas": [{"formula": "Ca3Pd4Bi8", "space_group": "Pbam", "share_of_atoms": 0.625, "formation_energy_eV_per_atom": -0.562, "structure_is_from": "the Materials Project"}, {"formula": "PdBi", "space_group": "P6_3/mmc", "share_of_atoms": 0.25, "formation_energy_eV_per_atom": -0.306, "structure_is_from": "the Materials Project"}, {"formula": "CaPdBi", "space_group": "Pnma", "share_of_atoms": 0.125, "formation_energy_eV_per_atom": -0.823, "structure_is_from": "the Materials Project"}], "energy_above_that_mixture_meV_per_atom": 60}, "notes_on_the_results": {"notes": ["No lower state came from starting with parallel spins."], "on_the_method": {"known_error": "On compounds with a large volume per atom in our tests, it missed measured formation enthalpies by 0.06 eV per atom and volumes by 1.7% on average. Its competing phases and elements may have used any of our builds. Put on one zero, their energies agreed within 0.13 meV per atom in nine of ten, but about one magnetic run in fifty ended in another state."}}, "run_times": {"relaxation_and_ground_state": ["The learned potential PET-MAD, first guess at the structure, which DFT may not use (12 atoms): 13 s on 4 vCPUs (AMD EPYC).", "r²SCAN+rVV10 single point, 2 runs (12 atoms): 14 s (108 k-points, light settings) and 48 s (45 k-points, spin-polarised) on 4 vCPUs.", "r²SCAN+rVV10 single point, 3 runs (12 atoms): from 12 s (108 k-points, spin-polarised, light settings) to 13 s (320 k-points) on 16 vCPUs (AMD EPYC), summing to 37 s.", "r²SCAN+rVV10 relaxation (12 atoms, 144 k-points, 6 steps): 27 s on 16 vCPUs (Intel Xeon).", "r²SCAN+rVV10 single point with band energies (12 atoms, 168 k-points, bands at 170 k-points): 24 s on 16 vCPUs (AMD EPYC).", "r²SCAN+rVV10 single point with density of states (12 atoms, 72 k-points, 576-point k-mesh for the density of states): 21 s on 16 vCPUs (AMD EPYC).", "r²SCAN+rVV10+SOC single point with density of states (12 atoms, 72 k-points, 576-point k-mesh for the density of states): 39 s on 16 vCPUs (AMD EPYC).", "Together these used 44 vCPU-minutes."]}}